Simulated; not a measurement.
{"formula": "SiC", "space_group": "P3m1", "property": "Seebeck coefficient against doping and temperature", "of": {"carriers": "electrons"}, "method": {"name": "Boltzmann equation at a constant relaxation time, on r²SCAN's bands with spin–orbit coupling", "program": "Our DFT code and BoltzTraP2 26.3.1", "known_error": "In our only tests with gaps over 1 eV in r²SCAN, on three oxides and TiCoSb, whose gaps reach 2.2 eV, it fell short of all 14 measured coefficients, typically by a third. Our checks add no k-points between the lines that a note describes, so a value can occasionally be off by several times what they show, above all where many bands cross near an edge, as in a supercell."}, "notes": ["Each mass is that of one parabolic band with as many electrons and the same conductivity or Seebeck coefficient.", "The values without an axis are for grains of all orientations side by side.", "While one sign of carrier conducts, the coefficient depends on how the relaxation time changes with energy, and not on its length. The second set of values has scattering in proportion to the density of states, which in doped crystals missed measurements by more, nearly always falling short, and sometimes had the wrong sign.", "The highest power factor is sought among the dopings of 10¹⁷ to 10²¹ per cm³ that give the coefficient the carriers' own sign, and leave the Fermi level within 0.5 eV of the gap.", "Doping only moves the Fermi level in the static crystal's bands, which is crude at 10²¹ per cm³. Phonon drag and polarons are left out, and whether the crystal can be so doped or so heated isn't calculated.", "The remaining notes are on the crystal's structure and ground state.", "The gap in r²SCAN is typically 20 to 30% too narrow, by our tests."], "caution": "The crystal's structure or ground state is in some doubt; see the notes after the results.", "values": {"net_doping_per_cm3": [1e+18, 1e+19, 1e+20, 1e+21], "seebeck_coefficient_microvolt_per_K": {"300 K": [-475, -280, -112, -24], "600 K": [-569, -372, -186, -47], "900 K": [-621, -424, -231, -68]}, "seebeck_coefficient_with_scattering_by_density_of_states_microvolt_per_K": {"300 K": [-426, -232, -73, -21], "600 K": [-515, -318, -138, -40], "900 K": [-572, -374, -187, -57]}, "seebeck_coefficient_by_axis_microvolt_per_K": {"a": {"300 K": [-478, -283, -116, -26], "600 K": [-575, -378, -193, -50], "900 K": [-629, -431, -239, -72]}, "c": {"300 K": [-464, -269, -96, -4], "600 K": [-540, -342, -151, -12], "900 K": [-579, -381, -186, -25]}}, "conductivity_over_relaxation_time_1e18_per_ohm_m_s": {"300 K": [0.077, 0.76, 7.3, 57], "600 K": [0.072, 0.71, 6.9, 56], "900 K": [0.067, 0.67, 6.6, 55]}, "conductivity_over_relaxation_time_by_axis_1e18_per_ohm_m_s": {"a": {"300 K": [0.09, 0.9, 8.8, 79], "600 K": [0.088, 0.88, 8.6, 78], "900 K": [0.085, 0.85, 8.4, 77]}, "c": {"300 K": [0.049, 0.49, 4.3, 12], "600 K": [0.04, 0.39, 3.5, 12], "900 K": [0.031, 0.31, 2.8, 12]}}, "fermi_level_above_the_conduction_band_bottom_eV": {"300 K": [-0.08, -0.01, 0.08, 0.36], "600 K": [-0.21, -0.09, 0.05, 0.36], "900 K": [-0.37, -0.19, 0.01, 0.35]}, "conductivity_mass_in_electron_masses": {"300 K": [0.37, 0.37, 0.39, 0.49], "600 K": [0.39, 0.39, 0.41, 0.5], "900 K": [0.42, 0.42, 0.43, 0.51]}, "seebeck_mass_in_electron_masses": {"300 K": [0.87, 0.87, 0.89, 0.8], "600 K": [0.9, 0.9, 0.91, 0.8], "900 K": [0.9, 0.9, 0.9, 0.78]}, "highest_power_factor_over_relaxation_time_1e10_W_per_m_K2_s": {"300 K": 9.3, "600 K": 25, "900 K": 41}, "doping_at_that_power_factor_per_cm3": {"300 K": 8e+19, "600 K": 2e+20, "900 K": 3e+20}, "seebeck_coefficient_at_that_power_factor_microvolt_per_K": {"300 K": -126, "600 K": -140, "900 K": -155}, "gap_of_these_bands_eV": 2.11}, "structure": {"cell": {"a": 3.078, "c": 12.593}, "sites": [["Si", "1a", 0, 0, 0], ["Si", "1a", 0, 0, 0.4005], ["Si", "1b", "1/3", "2/3", 0.2001], ["Si", "1b", "1/3", "2/3", 0.6005], ["Si", "1c", "2/3", "1/3", 0.8003], ["C", "1a", 0, 0, 0.15], ["C", "1a", 0, 0, 0.5509], ["C", "1b", "1/3", "2/3", 0.3505], ["C", "1b", "1/3", "2/3", 0.7505], ["C", "1c", "2/3", "1/3", 0.9503]], "relaxed_in": "r²SCAN", "starting_structure": "a calculated one from the Materials Project"}, "ground_state": {"method": "r²SCAN", "program": "our DFT code", "energy_above_hull_meV_per_atom": 0, "magnetic_order": "none"}, "notes_on_the_results": {"notes": ["The bands have a gap of 2.11 eV, against a gap of 2.11 eV without spin–orbit coupling.", "The sums count the calculated bands' states within 1.2 eV of the band edges, with BoltzTraP2's limit on the Fermi function's argument (fd._FD_XMAX) set to 60. For the second set, our script finds the mean squared velocity at each energy in bins of 0.005 meV, on up to eight randomly shifted k-meshes.", "BoltzTraP2 interpolated the bands from 426 k-points that symmetry leaves distinct, and misses further points near the edges by about 2 meV. The crystal's lattice planes lie up to 12.6 Å apart, so each k-point near a band edge was put on a line of 12 across the zone, at right angles to those planes. As a check, the sums were repeated with lines of half as many, and with a Fourier series that is smoother from one line to the next, each time with other random shifts. That changes the given tables of Seebeck coefficients and conductivities by 1% or less, with a coefficient's size taken as at least 86 μV/K and at most 500.", "The remaining notes are on the crystal's structure and ground state.", "Another structure of this formula is level with the crystal within the error of its estimate. The estimate rests on a stored DFT result in VASP's r²SCAN, shifted by a fit to the scale of our DFT code's r²SCAN. Only the shift depends on a structure that a learned potential relaxed."]}, "run_times": {"this_property": ["Our DFT code, r²SCAN+SOC single point with band energies, 3 runs (10 atoms, 144 k-points): from 7 s (bands at 50 k-points) to 12 s (bands at 122 k-points) on 16 vCPUs (AMD EPYC), summing to 30 s.", "Our DFT code, r²SCAN+SOC single point with band energies (10 atoms, 144 k-points, bands at 177 k-points): 47 s on 4 vCPUs (Intel Xeon).", "BoltzTraP2, band interpolation and Boltzmann transport, 3 runs (10 atoms, 24 bands): from 36 s (426 irreducible k-points) to 47 s (330 irreducible k-points) on 4 vCPUs (AMD EPYC), summing to 2.1 min.", "Together these used 19 vCPU-minutes."]}}